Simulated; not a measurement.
{"formula": "SnNbMoO6", "space_group": "P4_2nm", "property": "effective masses", "method": {"name": "r²SCAN+U without spin–orbit coupling or phonons, as the bare bands' conductivity masses, averaged over each edge's carriers at 300 K", "program": "The DFT code and BoltzTraP2 26.3.1"}, "notes": ["A carrier's mass is the harmonic mean over directions.", "The distance to the next band is the least at one k-point, among the states within 0.1 eV of the edge.", "Spin–orbit coupling on its heavy atoms can change the masses markedly.", "The moments are held in their order, which a real crystal may have lost at 300 K. Another order, even of nearly the same energy, can halve or double a heavy mass.", "Values are capped at 50 mₑ. A heavier mass is only rough, and the interpolation's noise can make it far too light.", "These masses can depend strongly on the U, and with the same U two codes differed by a quarter in one of our tests. Real carriers in such a crystal may hop as small polarons, which are left out.", "Coordinates of k are in the reciprocal axes of the conventional cell.", "The remaining notes are on the crystal's structure and ground state.", "The gap in r²SCAN+U may be too narrow, but a U on Mo or W can also open a gap in a crystal that is really a metal.", "r²SCAN+U can choose the wrong magnetic order, or give one to a crystal that really has none."], "caution": "Some of these results are doubtful; see the notes after them.", "values": {"electron_mass_mₑ": 2.4, "electron_masses_by_direction_mₑ": {"in the ab plane": 2.5, "along c": 2.1}, "electron_density_of_states_mass_mₑ": 3.7, "effective_density_of_conduction_states_at_300_K_per_cm3": 1.8e+20, "conduction_bottom_at": "Γ", "distance_to_the_next_conduction_band_of_its_spin_eV": 0.36, "hole_mass_mₑ": 3.4, "hole_masses_by_direction_mₑ": {"in the ab plane": 2.3, "along c": "over 50"}, "hole_density_of_states_mass_mₑ": 8.4, "effective_density_of_valence_states_at_300_K_per_cm3": 6.1e+20, "valence_top_at": "near k = (0.18, 0.18, 0.49)", "distance_to_the_next_valence_band_of_its_spin_eV": 0.18}, "structure": {"cell": {"a": 4.781, "c": 9.5}, "sites": [["Sn", "2a", 0, 0, 0], ["Nb", "2a", 0, 0, 0.3359], ["Mo", "2a", 0, 0, 0.6672], ["O", "4c", 0.1876, 0.1876, 0.1716], ["O", "4c", 0.196, 0.196, 0.4889], ["O", "4c", 0.202, 0.202, 0.8376]], "relaxed_in": "r²SCAN+U (U = 2.7 eV on Mo)", "starting_structure": "a calculated one from the Alexandria database"}, "ground_state": {"method": "r²SCAN+U", "program": "dft", "energy_above_hull_meV_per_atom": 16, "magnetic_order": "antiferromagnetic"}, "notes_on_the_results": {"notes": ["Holes, whose edge lies at a point near k = (0.18, 0.18, 0.49): 2.28 mₑ in the ab plane and 320 along c, with a harmonic mean of 3.41. Their density-of-states mass, with all bands and valleys, is 8.39 mₑ. At the edge's own wavevector, the next band of its spin lies 0.38 eV lower. Among the states within 0.1 eV of the edge, that vertical distance falls to about 0.18 eV.", "HSE06 puts the conduction bottom near k = (0.28, 0.28, 0.5), so the electrons' masses may differ from these."], "on_the_method": {"known_error": "We have no test on magnets or on bands as narrow as its holes', whose masses depend strongly on the functional and the U, and whose real carriers often hop as small polarons."}}, "run_times": {"this_property": ["r²SCAN+U single point with band energies, 6 runs (18 atoms, 192 k-points, spin-polarised): from 31 s (bands at 1 k-point) to 97 s (bands at 320 k-points) on 16 vCPUs (AMD EPYC), summing to 6.7 min.", "BoltzTraP2, band interpolation and Boltzmann transport (18 atoms, 8 bands, 546 irreducible k-points): 6 s on 4 vCPUs (AMD EPYC).", "Together these used 1.8 vCPU-hours."]}}